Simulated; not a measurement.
{"formula": "RbCo2ScBr8", "space_group": "C2/m", "property": "magnetic ordering temperature, exchange couplings and magnons", "method": {"name": "r²SCAN+U+rVV10 (U = 2.3 eV on Co) fit to collinear orders' energies, with a classical Monte Carlo", "program": "The DFT code and UppASD 6.0.2", "known_error": "On oxides and fluorides with a U it was mostly too low, and came within a quarter of the measured ordering temperature for 7 of 9 in our first test but only 1 of 11 in a second, where it gave 0.1 to 2 times the measured one, and it was far too high for a ferromagnetic iodide."}, "notes": ["These values belong to the calculated collinear order, which may well not be the real one, and another order would have others.", "The couplings are from the energies of collinear orders, with the relaxed crystal held. 16 runs were made, in cells of up to 24 atoms. The k-meshes have 15 to 30 points.", "The model leaves out anisotropy, which can hold a collinear order against a small gain.", "The Curie–Weiss temperature is much rougher than an ordering temperature, and can have the wrong sign where couplings compete.", "A coupling's neighbours are the number of such pairs that an atom of its first site has, on average.", "With the same couplings, quantum spins S would have mean-field and Curie–Weiss temperatures (S + 1)/S times as large as these classical ones.", "With a U the couplings and magnons may still be too strong. Classical spins order too low, which can hide that in the temperature.", "The remaining notes are on the crystal's structure and ground state.", "In our tests on five chlorides and bromides, the gap in r²SCAN with a U was up to 1.5 eV too narrow.", "r²SCAN+U+rVV10 can choose the wrong magnetic order, or give one to a crystal that really has none."], "caution": "Some of these results are doubtful; see the notes after them.", "values": {"neel_temperature_K": null, "mean_field_temperature_K": null, "curie_weiss_temperature_K": -4.1, "model_keeps_the_order": false, "magnon_bandwidth_meV": null, "mean_spins_with_what_they_induce_μB": {"Co": 3.0}, "chief_couplings": [{"pair": "Co–Co", "distance_Å": 5.0, "neighbours": 1, "spins": "opposed", "J_meV": -0.06}, {"pair": "Co–Co", "distance_Å": 5.93, "neighbours": 2, "spins": "opposed", "J_meV": -0.27}, {"pair": "Co–Co", "distance_Å": 6.56, "neighbours": 4, "spins": "parallel", "J_meV": 0.07}, {"pair": "Co–Co", "distance_Å": 7.45, "neighbours": 2, "spins": "parallel", "J_meV": -0.25}, {"pair": "Co–Co", "distance_Å": 8.71, "neighbours": 1, "spins": "opposed", "J_meV": -0.26}]}, "structure": {"cell": {"a": 10.798, "b": 7.448, "c": 9.55, "beta": 99.3}, "sites": [["Rb", "2a", 0, 0, 0], ["Co", "4i", 0.3891, 0, 0.7104], ["Sc", "2c", 0, 0, 0.5], ["Br", "4i", 0.2411, 0, 0.489], ["Br", "4i", 0.3167, 0, 0.9293], ["Br", "8j", 0.0352, 0.2479, 0.7034]], "relaxed_in": "r²SCAN+U+rVV10 (U = 2.3 eV on Co)", "starting_structure": "a calculated one from the Alexandria database"}, "ground_state": {"method": "r²SCAN+U+rVV10", "program": "dft", "energy_above_hull_meV_per_atom": 79, "magnetic_order": "antiferromagnetic"}, "notes_on_the_results": {"notes": ["They are fitted to E = −Σ J e·e over pairs of unit vectors, so a positive J favours parallel spins. There are 7 couplings, out to 8.7 Å, which take in those of longer bonds. Of the couplings, 2 are too small to tell from none, and taken as none. The fit misses the energies by 0.01 meV per spin, where those energies span 0.89 meV per spin.", "All of one atom's couplings add up to: Co +0.65 meV. In such a sum each counts as positive where it favours this order. In the model, parallel spins lie 0.86 meV per spin above this order, with the structure held.", "Cooled in UppASD, the model ends in a spiral or canted state, 0.17 meV per spin below this order. That gain is 33.8% of the cooled state's energy. In that state the Co–Co pairs at 5.93 Å that are opposed in this order have a mean cosine of −0.42, and the Co–Co pairs at 7.45 Å that are parallel in this order have a mean cosine of −0.65.", "In a classical Monte Carlo (UppASD) the cooled state orders at 1.5 K, against 3.8 K in mean field. Since that state isn't the collinear order that was calculated, neither of its temperatures is given as a value. In one direction its order has next to no stiffness, since its layers or chains are hardly coupled or since couplings cancel, and a lone layer or chain of such spins never quite orders. So the Monte Carlo's figure is only an estimate: the temperature at which the order spreads across the finite sample that was simulated, or across one of its layers. Whether and where the real crystal orders would depend on its anisotropy and on quantum fluctuations, which are left out."]}, "run_times": {"this_property": ["r²SCAN+U+rVV10 single point, 2 runs (12 atoms, 30 k-points, spin-polarised): 10 to 14 s each on 4 vCPUs (AMD EPYC).", "r²SCAN+U+rVV10 single point, 14 runs (24 atoms, spin-polarised): from 8 s to 23 s (both of those: 16 k-points) on 16 vCPUs, summing to 3.6 min.", "UppASD, classical Heisenberg Monte Carlo temperature scan with the model's ground state (2 spins and 10 couplings per cell, supercells of some thousands of spins): 47 s on 16 vCPUs (AMD EPYC).", "Together these used 72 vCPU-minutes."]}}